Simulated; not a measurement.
{"formula": "PbSc2Te4", "space_group": "Cmcm", "property": "Bader charges", "method": {"name": "r²SCAN+rVV10, with Bader's analysis of the density", "program": "our DFT code", "known_error": "In our tests on over 100 crystals, our DFT code's and VASP's mean charges of an element differed by 0.01 e in the median, and by about 0.3 e at most, in perchlorates, where our DFT code's match a calculation with all the electrons."}, "notes": ["Sites are numbered by element in the order of the structure's list, and are given only where an element's atoms differ by 0.05 e or more.", "A Bader charge is not an oxidation state: in a salt it's usually smaller, and in an alloy it also counts how the atoms share the space.", "Our own script averages the atoms' charges, and gives any maximum of the density on a bond between two like atoms of a non-metal or metalloid to those atoms.", "The values leave out spin–orbit coupling.", "The remaining notes are on the crystal's structure and ground state.", "Without spin–orbit coupling, the gap in r²SCAN+rVV10 of a compound of Pb, Bi or Po can be far wider than the real one, as it is in PbTe and Bi₂Te₃.", "With spin–orbit coupling a gap in r²SCAN+rVV10 is usually too narrow, so it needn't be nearer the real one than the gap without."], "caution": "The crystal's structure or ground state is in some doubt; see the notes after the results.", "values": {"mean_charges_e": {"Pb": 0.85, "Sc": 1.69, "Te": -1.06}, "charges_of_unlike_sites_e": {"Te1": -1.19, "Te2": -0.92, "Te3": -1.06}, "mean_basin_volumes_Å3": {"Pb": 26.8, "Sc": 11.9, "Te": 40.4}}, "structure": {"cell": {"a": 4.209, "b": 13.868, "c": 14.55}, "sites": [["Pb", "4c", 0, 0.0995, 0.25], ["Sc", "8f", 0, 0.363, 0.0637], ["Te", "4a", 0, 0, 0], ["Te", "4c", 0, 0.4377, 0.25], ["Te", "8f", 0, 0.2703, 0.6147]], "relaxed_in": "r²SCAN+rVV10", "starting_structure": "a calculated one from the Alexandria database"}, "ground_state": {"method": "r²SCAN+rVV10", "program": "our DFT code", "energy_above_hull_meV_per_atom": 39, "magnetic_order": "none"}, "notes_on_the_results": {"notes": ["The remaining notes are on the crystal's structure and ground state.", "Another structure of this formula, one built by analogy in space group Pnma, lies 17 meV per atom below the crystal."]}, "run_times": {"this_property": ["Our DFT code, r²SCAN+rVV10 single point with Bader charges (14 atoms, 96 k-points): 23 s on 4 vCPUs (AMD EPYC)."]}}